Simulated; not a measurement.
{"formula": "Cs2IF", "space_group": "P4/nmm", "property": "spin–orbit splittings at the band edges", "method": {"name": "r²SCAN with spin–orbit coupling", "program": "dft", "known_error": "In our tests on 11 semiconductors with no atom heavier than tellurium, r²SCAN's split-off energies were typically 5% under the measured ones (in Carrier and Wei, arXiv:cond-mat/0403409), while its gaps are usually too narrow, and its spin splittings have had only one test against measurement (Sakano et al., arXiv:1205.3005)."}, "notes": ["The bands, and so the gap, were made self-consistent with spin–orbit coupling, with no atom moved.", "The crystal has an inversion, which with time reversal keeps every level twofold, so no band's spins are split.", "The remaining notes are on the crystal's structure and ground state.", "The gap of a halide in r²SCAN+rVV10 is typically 25 to 35% too narrow, by our tests.", "With spin–orbit coupling a gap in r²SCAN+rVV10 is usually too narrow, so it needn't be nearer the real one than the gap without."], "values": {"r²SCAN_gap_without_the_coupling_eV": 4.73, "r²SCAN_gap_with_the_coupling_eV": 4.42, "valence_top_at": "Γ", "conduction_bottom_at": "Γ", "valence_spin_splitting_meV": 0, "valence_spin_splitting_coefficient_α_eV_Å": 0, "conduction_spin_splitting_meV": 0, "conduction_spin_splitting_coefficient_α_eV_Å": 0}, "structure": {"origin_choice": 2, "cell": {"a": 5.487, "c": 10.773}, "sites": [["Cs", "2a", 0.75, 0.25, 0], ["Cs", "2c", 0.25, 0.25, 0.3421], ["I", "2c", 0.25, 0.25, 0.7067], ["F", "2c", 0.25, 0.25, 0.0894]], "relaxed_in": "r²SCAN+rVV10", "starting_structure": "a calculated one from the Alexandria database"}, "ground_state": {"method": "r²SCAN+rVV10", "program": "dft", "energy_above_hull_meV_per_atom": 13, "magnetic_order": "none"}, "notes_on_the_results": {"notes": ["Without the coupling, neither edge is a threefold level that lies clear of the other bands, so no split-off energy is given."]}, "run_times": {"this_property": ["r²SCAN single point, 2 runs (8 atoms): 7 s (36 k-points) and 12 s (128 k-points) on 4 vCPUs (Intel Xeon).", "r²SCAN single point with band energies, 2 runs (8 atoms, 36 k-points): 10 s (bands at 3 k-points) and 22 s (bands at 43 k-points) on 4 vCPUs (Intel Xeon).", "r²SCAN+SOC single point with band energies (8 atoms, 36 k-points, with a search for the band edges over many further k-points): 11 s on 16 vCPUs (Intel Xeon).", "Together these used 6.3 vCPU-minutes."]}}